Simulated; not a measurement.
{"formula": "In0.633Al0.367N", "space_group": "P6_3mc", "property": "random alloy", "of": {"alloy": "In1-xAlxN", "x": 0.367}, "method": {"name": "r²SCAN on a special quasirandom cell of 120 atoms, at 0 K and without the entropy of mixing; the gap is HSE06's without spin–orbit coupling, self-consistent on one k-point, plus what a dense mesh adds in the end members, and with degenerate band edges averaged", "program": "The DFT code, and icet 4.0 for the arrangement", "known_error": "In our tests on 14 alloys of tetrahedral semiconductors, the gap (with spin–orbit coupling, where that was calculated) was on average 0.2 eV narrower than the measured one (mostly at low temperature); and two nitrides' bowing was on average 0.4 eV too small."}, "notes": ["The distances are means over each shared site's 4 nearest atoms.", "The formation energy is relative to fcc Al, tetragonal In and N₂ molecules.", "Our list of phases has no other structure of this formula, so none was compared."], "structure": {"cell": {"a": 3.377, "c": 5.457}, "sites": [[{"In": 0.633, "Al": 0.367}, "2b", "1/3", "2/3", 0], ["N", "2b", "1/3", "2/3", 0.3792]], "relaxed_in": "r²SCAN", "starting_structure": "one between the relaxed InN and AlN, both begun in the structure of InN, which is a measured one from the Crystallography Open Database"}, "values": {"band_gap_eV": 1.94, "band_gap_with_spin_orbit_eV": 1.94, "gap_type": "direct", "valence_top_at": "Γ", "conduction_bottom_at": "Γ", "bowing_at_this_x_eV": 2.33, "end_members_gaps_in_this_structure_eV": {"InN": 0.67, "AlN": 5.6}, "mixing_energy_meV_per_atom": 57.4, "interaction_parameter_eV_per_shared_site": 0.495, "formation_energy_eV_per_atom": -0.604, "density_g_per_cm3": 5.95, "volume_Å3_per_atom": 13.48, "volume_above_vegards_law_percent": -0.4, "mean_nearest_neighbour_distances_Å": {"In–N": 2.15, "Al–N": 1.93}}, "ground_state": {"method": "r²SCAN", "program": "dft", "energy_above_hull_meV_per_atom": 57}, "notes_on_the_results": {"notes": ["The structure is the supercell's average, in InN's symmetry, and the atoms lie up to 0.35 Å from its sites. A learned potential took the relaxation's first steps, and DFT finished it."]}, "run_times": {"this_property": ["r²SCAN single point, 7 runs (4 atoms): from 1 s (1,152 k-points) to 6 s (196 k-points, spin-polarised) on 4 vCPUs, summing to 22 s.", "r²SCAN relaxation, 2 runs (4 atoms, 4 steps): 2 s (320 k-points) and 13 s (847 k-points) on 4 vCPUs.", "r²SCAN relaxation, 2 runs: 10 s (4 atoms, 4,332 k-points, 2 steps) and 6.2 min (120 atoms, 2×2×2 k-mesh, 4 steps) on 16 vCPUs.", "r²SCAN single point with band energies, 6 runs (4 atoms): from 1 s (320 k-points, bands at 3 k-points) to 9 s (847 k-points, bands at 300 k-points) on 4 vCPUs, summing to 19 s.", "r²SCAN single point with band energies (120 atoms, 1 k-point, bands at 1 k-point): 41 s on 16 vCPUs (AMD EPYC).", "The learned potential PET-MAD, first guess at the structure, which DFT may not use (4 atoms): 12 s on 4 vCPUs (Intel Xeon).", "The learned potential PET-MAD, relaxations of the shaken end members, with the choice of their supercell (120 atoms): 31 s on 4 vCPUs (Intel Xeon).", "HSE06 single point with band energies, 4 runs (4 atoms, bands at 1 k-point): from 3 s (144 k-points) to 13 s (30 k-points) on 16 vCPUs (AMD EPYC), summing to 34 s.", "icet and the learned potential PET-MAD, search for a special quasirandom structure, and its relaxation to start DFT from (120 atoms): 41 s on 4 vCPUs (Intel Xeon).", "r²SCAN+SOC single point with band energies, 2 runs (4 atoms, 30 k-points, bands at 1 k-point): 2 to 6 s each on 4 vCPUs (AMD EPYC).", "HSE06 single point with unfolded bands (120 atoms, 1 k-point, bands at 1 k-point): 12 min on 16 vCPUs (AMD EPYC).", "Together these used 5.3 vCPU-hours.", "Its runs, timed or not, include those on its pure end members."]}}